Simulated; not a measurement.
{"formula": "In2Po5", "space_group": "C2/m", "property": "spin–orbit splittings at the band edges", "method": {"name": "r²SCAN with spin–orbit coupling", "program": "dft", "known_error": "In our tests on 11 semiconductors with no atom heavier than tellurium, r²SCAN's split-off energies were typically 5% under the measured ones (in Carrier and Wei, arXiv:cond-mat/0403409), while its gaps are usually too narrow, and its spin splittings have had only one test against measurement (Sakano et al., arXiv:1205.3005)."}, "notes": ["The bands, and so the gap, were made self-consistent with spin–orbit coupling, with no atom moved.", "The crystal has an inversion, which with time reversal keeps every level twofold, so no band's spins are split.", "The ground state's gap with the coupling is from another run, whose band edges were sought in another way.", "Coordinates of k are in the reciprocal axes of the conventional cell.", "The remaining notes are on the crystal's structure and ground state.", "Nearly all the compounds of Po from which the hull is built are copies of like elements' compounds, so a missing competing phase is likelier than usual.", "Without spin–orbit coupling, the gap in r²SCAN+rVV10 of a compound of Pb, Bi or Po can be far wider than the real one, as it is in PbTe and Bi₂Te₃.", "With spin–orbit coupling a gap in r²SCAN+rVV10 is usually too narrow, so it needn't be nearer the real one than the gap without."], "caution": "Some of these results are doubtful; see the notes after them.", "structure": {"cell": {"a": 13.767, "b": 4.483, "c": 10.175, "beta": 124.05}, "sites": [["In", "4i", 0.3825, 0, 0.597], ["Po", "2a", 0, 0, 0], ["Po", "4i", 0.1795, 0, 0.6248], ["Po", "4i", 0.3944, 0, 0.1084]], "relaxed_in": "r²SCAN+rVV10", "starting_structure": "a guess, made by putting other elements into another crystal's structure, with its cell estimated from like compounds, by learned potentials and a fit to DFT's volumes"}, "values": {"r²SCAN_gap_without_the_coupling_eV": 0.58, "r²SCAN_gap_with_the_coupling_eV": 0.06, "valence_top_at": "near k = (0.28, 0, −0.48)", "conduction_bottom_at": "near k = (0.48, 0, −0.3)", "valence_spin_splitting_meV": 0, "valence_spin_splitting_coefficient_α_eV_Å": 0, "conduction_spin_splitting_meV": 0, "conduction_spin_splitting_coefficient_α_eV_Å": 0}, "ground_state": {"method": "r²SCAN+rVV10", "program": "dft", "energy_above_hull_meV_per_atom": 0, "magnetic_order": "none"}, "notes_on_the_results": {"notes": ["In so narrow a gap the coupling may have inverted the bands, which this calculation doesn't check.", "Without the coupling, neither edge is a threefold level that lies clear of the other bands, so no split-off energy is given."]}, "run_times": {"this_property": ["r²SCAN single point, 2 runs (7 atoms): 11 s (45 k-points) and 34 s (180 k-points) on 4 vCPUs (Intel Xeon).", "r²SCAN single point with band energies (7 atoms, 108 k-points, bands at 158 k-points): 24 s on 16 vCPUs (Intel Xeon).", "r²SCAN single point with band energies, 2 runs (7 atoms, 108 k-points): 40 s (bands at 10 k-points) and 53 s (bands at 49 k-points) on 4 vCPUs (Intel Xeon).", "r²SCAN+SOC single point with band energies (7 atoms, 60 k-points, with a search for the band edges over many further k-points): 7.3 min on 16 vCPUs (Intel Xeon).", "Together these used 2.2 vCPU-hours."]}}